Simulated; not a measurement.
{"formula": "MgAl2H8", "space_group": "P-3m1", "property": "Seebeck coefficient against doping and temperature", "of": {"carriers": "holes"}, "method": {"name": "Boltzmann equation at a constant relaxation time, on HSE06's bands with spin–orbit coupling, as our own script fitted them to its levels and r²SCAN's", "program": "The DFT code and BoltzTraP2 26.3.1", "known_error": "In our only tests with gaps over 1 eV in r²SCAN, on three oxides and TiCoSb, whose gaps reach 2.2 eV, it fell short of all 14 measured coefficients, typically by a third."}, "notes": ["BoltzTraP2 interpolated the bands from 178 k-points that symmetry leaves distinct, and misses further points near the edges by about 3 meV.", "Each mass is that of one parabolic band with as many holes and the same conductivity or Seebeck coefficient.", "The values without an axis are for grains of all orientations side by side.", "While one sign of carrier conducts, the coefficient depends on how the relaxation time changes with energy, and not on its length. The second set of values has scattering in proportion to the density of states, which in doped crystals missed measurements by more, nearly always falling short, and sometimes had the wrong sign.", "Doping only moves the Fermi level in the static crystal's bands, which is crude at 10²¹ per cm³. Phonon drag and polarons are left out, and whether the crystal can be so doped or so heated isn't calculated.", "The remaining notes are on the crystal's structure and ground state.", "The gap in r²SCAN+rVV10 is typically 20 to 30% too narrow, by our tests."], "caution": "Some of these results are doubtful; see the notes after them.", "structure": {"cell": {"a": 5.203, "c": 5.719}, "sites": [["Mg", "1a", 0, 0, 0], ["Al", "2d", "1/3", "2/3", 0.3024], ["H", "2d", "1/3", "2/3", 0.582], ["H", "6i", 0.1675, 0.8325, 0.1959]], "relaxed_in": "r²SCAN+rVV10", "starting_structure": "a calculated one from the Materials Project"}, "values": {"net_doping_per_cm3": [1e+18, 1e+19, 1e+20, 1e+21], "seebeck_coefficient_microvolt_per_K": {"300 K": [686, 488, 292, 124], "600 K": [782, 584, 386, 198], "900 K": [825, 626, 428, 233]}, "seebeck_coefficient_with_scattering_by_density_of_states_microvolt_per_K": {"300 K": [636, 438, 242, 69], "600 K": [720, 522, 325, 142], "900 K": [775, 577, 379, 190]}, "seebeck_coefficient_by_axis_microvolt_per_K": {"a": {"300 K": [686, 487, 291, 121], "600 K": [778, 579, 382, 194], "900 K": [820, 622, 424, 229]}, "c": {"300 K": [688, 490, 296, 134], "600 K": [794, 596, 398, 210], "900 K": [836, 638, 440, 244]}}, "conductivity_over_relaxation_time_1e18_per_ohm_m_s": {"300 K": [0.019, 0.19, 2.0, 20], "600 K": [0.019, 0.19, 1.9, 18], "900 K": [0.017, 0.17, 1.7, 17]}, "conductivity_over_relaxation_time_by_axis_1e18_per_ohm_m_s": {"a": {"300 K": [0.022, 0.22, 2.2, 22], "600 K": [0.021, 0.21, 2.1, 20], "900 K": [0.019, 0.19, 1.8, 18]}, "c": {"300 K": [0.014, 0.14, 1.4, 15], "600 K": [0.015, 0.15, 1.5, 15], "900 K": [0.014, 0.14, 1.4, 14]}}, "fermi_level_below_the_valence_band_top_eV": {"300 K": [-0.14, -0.08, -0.02, 0.07], "600 K": [-0.34, -0.22, -0.1, 0.04], "900 K": [-0.56, -0.38, -0.2, -0.01]}, "conductivity_mass_in_electron_masses": {"300 K": [1.4, 1.4, 1.4, 1.4], "600 K": [1.5, 1.5, 1.5, 1.5], "900 K": [1.6, 1.6, 1.6, 1.7]}, "seebeck_mass_in_electron_masses": {"300 K": [4.5, 4.5, 4.4, 4.7], "600 K": [4.7, 4.7, 4.7, 4.7], "900 K": [4.3, 4.3, 4.3, 4.2]}, "highest_power_factor_over_relaxation_time_1e10_W_per_m_K2_s": {"300 K": 31, "600 K": 72, "900 K": 90}, "doping_at_that_power_factor_per_cm3": {"300 K": 1e+21, "600 K": 1e+21, "900 K": 1e+21}, "seebeck_coefficient_at_that_power_factor_microvolt_per_K": {"300 K": 124, "600 K": 198, "900 K": 233}, "gap_of_these_bands_eV": 5.75}, "ground_state": {"method": "r²SCAN+rVV10", "program": "dft", "energy_above_hull_meV_per_atom": 56, "magnetic_order": "none"}, "notes_on_the_results": {"notes": ["The bands are r²SCAN's, corrected by a fit to HSE06's own levels at 60 k-points. Near the edges the fit misses a point that is left out of it by about 2 meV, on average.", "The bands have a gap of 5.75 eV, against a gap of 5.20 eV in r²SCAN with spin–orbit coupling.", "Within 0.3 eV of their top, the valence bands have maxima at H (2 valleys, shared by 2 bands). Valleys with a barrier of under 15 meV between them count as one.", "The highest power factor is sought among the dopings of 10¹⁷ to 10²¹ per cm³ that give the coefficient the carriers' own sign, and leave the Fermi level within 0.5 eV of the gap. At 300, 600 and 900 K it is still rising at one of those limits."]}, "run_times": {"this_property": ["r²SCAN single point, 2 runs (11 atoms): 5 s (100 k-points) and 7 s (336 k-points) on 4 vCPUs (AMD EPYC).", "r²SCAN single point with band energies, 4 runs (11 atoms, 100 k-points): from 6 s (bands at 35 k-points) to 7 s (bands at 21 k-points) on 4 vCPUs (AMD EPYC), summing to 27 s.", "r²SCAN+SOC single point with band energies, 5 runs (11 atoms, 100 k-points): from 3 s (bands at 12 k-points) to 8 s (bands at 42 k-points) on 16 vCPUs, summing to 26 s.", "Gaussian-process model of a hybrid's correction to the bands, 3 runs: 1 to 2 s each on 4 vCPUs (Intel Xeon), summing to 4 s.", "HSE06+SOC single point with band energies, 2 runs (11 atoms, 48 k-points, light settings): 27 s (bands at 28 k-points) and 39 s (bands at 20 k-points) on 16 vCPUs (AMD EPYC).", "BoltzTraP2, band interpolation and Boltzmann transport (11 atoms, 8 bands, 178 irreducible k-points): 7 s on 4 vCPUs (Intel Xeon).", "BoltzTraP2, band interpolation and search for valleys (11 atoms, 8 bands, 178 irreducible k-points): 3 s on 4 vCPUs (Intel Xeon).", "Together these used 28 vCPU-minutes."]}}